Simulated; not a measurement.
{"material": "amorphous C₆₃H₃₇ at 2.652 g/cm³", "family": "covalent amorphous films", "design": {"base": "C", "second": "H", "second_percent": 37, "third": null, "third_percent": 0, "fourth": null, "fourth_percent": 0, "packing": 102}, "nominal_atomic_percent": {"C": 63.0, "H": 37.0}, "method": "One cell of this glass, which learned potentials quenched from the melt and DFT then relaxed. One cell's values scatter about the glass's. Springs hindered gas molecules from forming while it was hot, and where there is Si they also hinder any O from bonding to C or H. The density is an input. So fast a quench leaves far more dangling bonds than a real film has, and the composition may really crystallise or unmix. VASP then calculated the cells in r²SCAN+rVV10 at one k-point, without spin. A cell counts as relaxed if no force is over 0.15 eV/Å. A learned potential proposes how the ions follow a strain or a field, and directions in which it slides are pinned. That can leave one cell's modulus a fifth too high. The moduli are Voigt's averages, an upper bound. Neighbours are counted within 0.4 Å of the sum of their covalent radii but not across four-membered rings, and their means are over the atoms other than hydrogen. The mean bond length averages each kind of bond's median, and leaves out bonds to hydrogen. The formation energy is from the elements' crystals and molecules, whose runs had their own cutoff and k-meshes, with no correction. The electrons' responses are plain r²SCAN's. The spectrum is of independent electrons on a finer mesh, with the empty bands raised by HSE06's shift. The index is at 633 nm, from ε∞ in a finite field, with that spectrum's dispersion. A defect's absorption can pull a cell's index below √ε∞.", "check_against_measurements": {"summary": "Against measurements on deposited films, at their measured densities, this method's mean error, and its root-mean-square error in a change, were: Young's modulus 15% high and 31% (9 cases, and 4 with no value); index 31% high and 76% (10 cases, and 7 with no value); dielectric constant κ 4% low and 23% (13 cases, and 1 with no value). Over amorphous materials of all sorts, they were 1% high and 2% for 50 bond lengths, and 1% high and 13% for 53 coordination numbers. The index did no better than predicting no change. No formation energy or thermal conductivity was compared.", "properties": {"Young's modulus": {"bar": "missed, with an error in a change of 31%, against a bar of 22% and 143% for predicting no change", "least_change_taken_as_resolved": "37%"}, "dielectric constant κ": {"bar": "missed, with an error in a change of 23%, against a bar of 15% and 40% for predicting no change", "least_change_taken_as_resolved": "27%"}, "mean bond length": {"bar": "missed, with an error in a change of 2.7% among films, against a bar of 2% and 22% for predicting no change", "least_change_taken_as_resolved": "4%"}, "mean coordination number": {"bar": "missed, with an error in a change of 13% (15% among films), against a bar of 10% and 69% for predicting no change", "least_change_taken_as_resolved": "17%"}}, "failed": {"refractive index": "an error in a change of 76%, against a bar of 3.5% and 18% for predicting no change"}}, "atoms_in_the_cell": {"C": 85, "H": 50}, "density_g_per_cm3": 2.652, "youngs_modulus_gpa": 496.605, "mean_coordination": 3.835, "mean_bond_length_angstrom": 1.502, "formation_energy_ev_per_atom": 0.269, "pressure_gpa": 30.014, "bulk_modulus_gpa": 299.574, "shear_modulus_gpa": 202.909, "hse06_gap_between_levels_at_gamma_ev": 0.293, "failures": ["It gave no response to a field. Its gap in r²SCAN is under 0.25 eV, which is too narrow for a finite field."], "structure_from_the_learned_potential": {"cubic_cell_side_angstrom": 8.754, "positions_angstrom": {"C": [[1.679, 6.302, 6.903], [7.688, 2.364, 6.202], [4.43, 1.306, 2.78], [5.685, 4.065, 6.065], [3.41, 0.262, 5.076], [1.998, 5.665, 2.765], [0.457, 5.22, 0.16], [1.015, 2.449, 0.832], [5.366, 8.513, 1.058], [2.265, 6.964, 5.733], [0.92, 7.247, 7.714], [7.525, 2.645, 8.661], [4.638, 6.202, 5.219], [3.576, 4.778, 6.952], [0.788, 6.585, 2.715], [6.713, 0.479, 1.007], [0.515, 8.52, 7.12], [4.839, 6.244, 8.696], [5.075, 7.708, 6.906], [2.68, 5.652, 7.759], [6.705, 7.458, 5.235], [7.465, 0.84, 2.28], [7.461, 6.625, 6.103], [7.379, 4.692, 7.409], [0.207, 6.642, 8.667], [8.377, 2.986, 1.11], [1.995, 3.351, 0.041], [2.982, 8.301, 1.561], [2.848, 7.007, 0.897], [5.369, 1.86, 7.053], [3.441, 6.812, 8.364], [5.882, 2.127, 4.686], [1.426, 4.178, 5.56], [2.788, 8.277, 6.192], [1.929, 4.899, 0.223], [5.502, 6.985, 1.068], [6.397, 1.628, 6.003], [6.898, 6.54, 1.189], [3.873, 4.816, 1.547], [8.542, 6.065, 5.597], [3.687, 7.988, 7.386], [4.686, 8.745, 4.749], [4.2, 4.131, 2.711], [6.601, 3.702, 8.263], [7.328, 8.147, 4.289], [3.018, 6.382, 3.572], [1.228, 0.986, 5.116], [3.084, 1.868, 3.238], [7.433, 8.586, 8.624], [1.633, 0.458, 6.457], [0.794, 3.914, 4.131], [0.916, 0.998, 0.379], [4.317, 8.728, 2.109], [5.396, 0.956, 3.894], [8.614, 0.617, 8.129], [6.975, 6.196, 7.432], [1.849, 4.186, 3.145], [2.918, 4.575, 5.561], [4.192, 3.833, 7.982], [3.172, 6.025, 4.99], [5.125, 3.47, 4.783], [0.703, 5.257, 6.385], [5.254, 7.594, 5.429], [4.704, 4.825, 0.393], [8.241, 1.987, 7.563], [4.938, 5.38, 6.411], [6.571, 4.923, 3.044], [5.356, 4.175, 3.44], [3.618, 3.48, 4.873], [7.84, 2.357, 2.461], [0.047, 4.66, 7.592], [3.37, 2.797, 8.688], [7.183, 3.938, 6.1], [5.415, 3.292, 7.357], [8.388, 4.52, 1.28], [3.132, 3.429, 3.468], [8.628, 1.787, 5.002], [7.579, 7.027, 8.714], [2.572, 1.167, 4.448], [5.514, 6.358, 7.41], [2.611, 5.609, 1.405], [6.007, 4.223, 0.737], [6.596, 0.199, 3.332], [6.966, 5.056, 1.535], [0.112, 2.551, 3.718]], "H": [[5.764, 3.333, 1.315], [7.356, 7.074, 2.012], [1.39, 3.239, 6.105], [1.748, 3.27, 7.744], [4.405, 1.605, 6.627], [2.239, 8.483, 2.327], [3.301, 2.583, 5.405], [7.992, 0.952, 4.762], [3.841, 2.531, 0.87], [4.909, 0.06, 0.136], [6.81, 8.741, 7.77], [3.321, 1.896, 8.091], [4.504, 8.023, 2.912], [7.395, 4.47, 3.563], [5.002, 6.637, 1.966], [0.332, 3.651, 7.572], [2.459, 1.663, 2.386], [0.055, 4.679, 4.021], [0.865, 0.336, 1.224], [6.647, 0.588, 5.94], [1.556, 3.755, 2.219], [0.141, 4.693, 2.19], [1.461, 7.2, 5.053], [0.987, 7.459, 3.321], [8.533, 8.305, 6.355], [2.829, 0.279, 0.794], [5.485, 1.295, 7.961], [3.974, 6.285, 3.095], [4.898, 2.018, 2.108], [6.547, 5.932, 3.462], [6.76, 2.465, 4.178], [0.906, 0.081, 4.583], [0.049, 6.283, 4.596], [8.391, 0.268, 2.312], [5.101, 5.78, 4.351], [2.809, 7.437, 3.583], [0.509, 2.333, 7.505], [5.7, 8.486, 7.243], [8.586, 6.198, 3.006], [1.84, 0.748, 8.656], [1.467, 2.355, 1.791], [0.67, 6.977, 1.705], [6.137, 8.124, 2.816], [6.723, 1.65, 0.448], [6.894, 2.845, 2.614], [0.92, 1.978, 3.29], [8.375, 8.002, 4.129], [3.679, 0.154, 7.955], [2.02, 1.299, 7.027], [7.644, 4.373, 5.246]]}}, "structure_relaxed_by_dft": {"cubic_cell_side_angstrom": 8.754, "positions_angstrom": {"C": [[1.671, 6.296, 6.898], [7.688, 2.359, 6.202], [4.431, 1.3, 2.776], [5.687, 4.063, 6.062], [3.41, 0.271, 5.079], [1.985, 5.662, 2.768], [0.456, 5.218, 0.154], [1.025, 2.458, 0.822], [5.372, 8.503, 1.07], [2.248, 6.961, 5.727], [0.887, 7.232, 7.686], [7.516, 2.635, 8.675], [4.633, 6.202, 5.211], [3.577, 4.783, 6.95], [0.773, 6.595, 2.726], [6.727, 0.409, 1.047], [0.489, 8.522, 7.107], [4.844, 6.238, 8.7], [5.069, 7.711, 6.902], [2.674, 5.66, 7.766], [6.702, 7.44, 5.232], [7.474, 0.84, 2.289], [7.457, 6.609, 6.098], [7.38, 4.69, 7.406], [0.2, 6.644, 8.661], [8.396, 3.002, 1.122], [1.998, 3.356, 0.023], [2.987, 8.306, 1.564], [2.857, 7.005, 0.909], [5.376, 1.855, 7.069], [3.433, 6.813, 8.365], [5.884, 2.126, 4.688], [1.43, 4.159, 5.561], [2.772, 8.273, 6.184], [1.925, 4.907, 0.219], [5.498, 6.971, 1.069], [6.399, 1.619, 6.013], [6.897, 6.537, 1.191], [3.871, 4.826, 1.562], [8.534, 6.038, 5.593], [3.675, 7.988, 7.385], [4.691, 8.751, 4.759], [4.21, 4.14, 2.728], [6.612, 3.721, 8.256], [7.328, 8.146, 4.306], [3.01, 6.378, 3.572], [1.214, 0.981, 5.101], [3.09, 1.866, 3.228], [7.423, 8.6, 8.631], [1.617, 0.45, 6.44], [0.799, 3.906, 4.134], [0.92, 1.006, 0.371], [4.318, 8.715, 2.121], [5.402, 0.959, 3.894], [8.605, 0.619, 8.126], [6.977, 6.2, 7.433], [1.854, 4.179, 3.15], [2.919, 4.572, 5.563], [4.187, 3.835, 7.985], [3.166, 6.019, 4.994], [5.13, 3.463, 4.791], [0.71, 5.24, 6.385], [5.25, 7.587, 5.426], [4.703, 4.814, 0.392], [8.264, 1.988, 7.554], [4.936, 5.381, 6.41], [6.589, 4.943, 3.058], [5.357, 4.193, 3.463], [3.622, 3.47, 4.887], [7.854, 2.373, 2.454], [0.048, 4.657, 7.592], [3.374, 2.797, 8.685], [7.189, 3.93, 6.103], [5.419, 3.293, 7.357], [8.397, 4.526, 1.283], [3.138, 3.417, 3.476], [8.619, 1.787, 4.99], [7.57, 7.018, 8.705], [2.577, 1.169, 4.443], [5.517, 6.361, 7.411], [2.601, 5.59, 1.408], [6.013, 4.222, 0.741], [6.601, 0.196, 3.343], [6.969, 5.055, 1.545], [0.114, 2.554, 3.708]], "H": [[5.773, 3.328, 1.315], [7.357, 7.08, 2.009], [1.398, 3.21, 6.091], [1.764, 3.282, 7.724], [4.41, 1.572, 6.664], [2.222, 8.482, 2.316], [3.317, 2.597, 5.46], [7.981, 0.964, 4.728], [3.835, 2.541, 0.878], [4.918, 0.058, 0.144], [6.778, 8.749, 7.791], [3.328, 1.883, 8.102], [4.493, 8.016, 2.928], [7.403, 4.474, 3.577], [4.985, 6.63, 1.962], [0.308, 3.649, 7.596], [2.463, 1.624, 2.384], [0.066, 4.68, 4.025], [0.885, 0.354, 1.228], [6.645, 0.58, 5.946], [1.561, 3.753, 2.224], [0.158, 4.715, 2.187], [1.428, 7.183, 5.055], [0.965, 7.464, 3.341], [8.49, 8.344, 6.346], [2.844, 0.283, 0.789], [5.519, 1.309, 7.99], [3.965, 6.277, 3.097], [4.904, 2.001, 2.094], [6.56, 5.956, 3.471], [6.766, 2.464, 4.184], [0.893, 0.092, 4.536], [0.008, 6.234, 4.578], [8.424, 0.292, 2.344], [5.097, 5.779, 4.343], [2.806, 7.435, 3.581], [0.531, 2.315, 7.469], [5.677, 8.51, 7.23], [8.572, 6.198, 3.011], [1.841, 0.778, 8.623], [1.508, 2.359, 1.763], [0.655, 6.994, 1.72], [6.139, 8.128, 2.824], [6.817, 1.847, 0.335], [6.898, 2.851, 2.601], [0.915, 1.978, 3.269], [8.385, 8.037, 4.193], [3.671, 0.154, 7.961], [2.017, 1.294, 7.004], [7.669, 4.347, 5.248]]}}, "run_times": ["melt and quenches on learned NEPs in LAMMPS, and an anneal on PET-MAD-S 1.6, 6 runs (135 to 136 atoms): 7,649 to 9,229 s each on 4 vCPUs (AMD EPYC).", "r²SCAN+rVV10 relaxation in VASP, 6 runs (135 to 136 atoms): 283 to 5,090 s each on 16 vCPUs (AMD EPYC, Intel Xeon).", "r²SCAN response to a field in VASP, with no result, 3 runs: 44 to 219 s each on 16 vCPUs (AMD EPYC, Intel Xeon).", "r²SCAN+rVV10 elastic constants in VASP, 6 runs (135 to 136 atoms): 622 to 1,394 s each on 16 vCPUs (AMD EPYC, Intel Xeon).", "HSE06 levels in VASP, 4 runs (135 atoms): 87 to 355 s each on 16 vCPUs (AMD EPYC, Intel Xeon).", "r²SCAN optical spectrum in VASP, 4 runs (135 atoms): 250 to 771 s each on 16 vCPUs (AMD EPYC, Intel Xeon).", "r²SCAN response to a field in VASP (135 atoms): 1,487 s on 16 vCPUs (AMD EPYC).", "r²SCAN+rVV10 force constants in VASP (135 atoms): 850 s on 16 vCPUs (AMD EPYC)."]}